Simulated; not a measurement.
{"material": "rutile TiO₂ with 1 Zn for Ti and 2 Ta for Ti in 8 formula units, in the lowest arrangement found, stress-free", "wanted": "its energy against competing phases", "series": ["rutile TiO₂ with n times 1 Zn for Ti and 2 Ta for Ti, in the lowest arrangement found, stress-free: the share changes", "rutile TiO₂ with 1 M for Ti and 2 Ta for Ti in 8 formula units, in the lowest arrangement found, stress-free: M changes", "rutile TiO₂ with 1 Zn for Ti in 8 formula units, made neutral, in the lowest arrangement found, stress-free: what makes it neutral changes", "rutile TiO₂ with 1 Zn for Ti and 2 M for Ti in 8 formula units, in the lowest arrangement found, stress-free: M changes"], "method": "Plane-wave PAW DFT in VASP 6.6.1 (a patched build, r10), at 0 K and without spin, in a neutral periodic cell, Ti₅ZnTa₂O₁₆. It has a cutoff of 600 eV, mostly the GW potentials, a correction for Pulay stress, and 16 k-points, moved a quarter of a step off Γ. The learned potential PET-MAD relaxed all 12 distinct arrangements of the added and missing atoms. It then searched for distortions from 202 shaken starts, and PBEsol relaxed its lowest 6 minima and went on from the lowest. The arrangements had two searches, of which the second and longer favoured symmetric ones, and replaced the first only if PBEsol put it 3 meV per formula unit lower. As the cell repeats, its added Ta and Zn atoms form an endless network of sites under 4.7 Å apart. Each functional relaxed the atoms and the lattice itself, and went on downhill wherever a vibration at Γ was unstable, alone or with a strain, whose stiffness was taken from the learned potential. So only distortions with this cell's period were tried. Each other phase has its own search and relaxations, in a cell and on a k-mesh of its own. The α-PbO₂-type cell had no test of its vibrations in DFT. HSE06's energies are for the r²SCAN+rVV10 structures, as PBEsol's on a fine k-mesh plus the hybrid's change from it on a coarse one.", "definitions": "A formula unit is that of the undoped host, TiO₂, with its share of any added or missing atoms. Energies have no zero-point or thermal part, and no surfaces. A cell's framework is the bonds of the cations on Ti's sites, up to 1.3 times each one's mean length. The cell counts as its phase while it keeps most of the ideal framework's bonds, gains few others, and keeps roughly its shape, so it may be tilted, distorted, or rebuilt around a dopant. Coordinations are Hoppe's effective ones.", "known_errors": ["Against measurements, where the first method is judged by marks that were set beforehand.", "The enthalpy from undoped rutile to anatase, brookite and α-PbO₂-type TiO₂, in r²SCAN+rVV10, PBEsol, the LDA and HSE06: 3 changes are off by 169%, 287%, 240% and 305% of their mean size (mark 50%); the sign is right in 0, 0, 0 and 0 of 3 (mark 100%). That misses.", "Every method here puts undoped anatase, brookite and α-PbO₂-type TiO₂ below rutile, though all three are measured to lie above it.", "In four cases, finer k-meshes moved these energies by up to 1.5 meV per formula unit (6% of that difference), and HSE06's by up to 4 meV (1% of that one).", "A doped cell is one arrangement, and not an average over them. So the arrangement, and the cell's shape, can decide the sign of a change, and of a trend with the share.", "The learned potential slightly favours polar forms. Of the first 135 cells that were searched again from another seed, two ended lower, by 1 and 4 meV per formula unit. "], "the anatase phase's energy over the rutile one's, in meV per formula unit": {"r²SCAN+rVV10": 31.0, "PBEsol": -30.8, "LDA": -0.1, "HSE06": -63.8, "methods_agree_on_the_sign": "no"}, "the α-PbO₂-type phase's energy over the rutile one's, in meV per formula unit": {"r²SCAN+rVV10": -28.7, "PBEsol": -23.4, "LDA": -30.0, "HSE06": -11.4, "methods_agree_on_the_sign": "yes"}, "changes": {"from": "rutile TiO₂, stress-free", "the anatase phase's energy over the rutile one's, in meV per formula unit": {"r²SCAN+rVV10": 35.3, "PBEsol": 32.0, "LDA": 34.5, "HSE06": 27.5, "methods_agree_on_the_sign": "yes"}, "the α-PbO₂-type phase's energy over the rutile one's, in meV per formula unit": {"r²SCAN+rVV10": -2.1, "PBEsol": -1.0, "LDA": -1.5, "HSE06": -5.2, "methods_agree_on_the_sign": "too close to tell"}}, "each_phase_in_r²SCAN+rVV10": {"rutile": {"space_group": "Imm2", "a_b_c_A": [4.639, 4.639, 2.994], "volume_per_formula_unit_A3": 32.21, "mean_bond_A_and_coordination": {"Ta": [1.975, 5.9], "Ti": [1.956, 5.9], "Zn": [2.074, 6.0]}, "framework's_bonds": {"ideal": 48, "lost": 0, "new": 0}, "largest_shift_from_an_ideal_site_A": 0.13, "HSE06_gap_eV": 3.64}, "anatase": {"space_group": "Cm", "a_b_c_A": [3.808, 3.797, 9.811], "volume_per_formula_unit_A3": 35.47, "mean_bond_A_and_coordination": {"Ta": [1.972, 5.8], "Ti": [1.947, 5.9], "Zn": [2.045, 5.5]}, "framework's_bonds": {"ideal": 48, "lost": 0, "new": 0}, "largest_shift_from_an_ideal_site_A": 0.21, "HSE06_gap_eV": 3.64}, "α-PbO₂-type": {"space_group": "C2", "a_b_c_A": [4.601, 5.573, 4.943], "volume_per_formula_unit_A3": 31.68, "mean_bond_A_and_coordination": {"Ta": [1.973, 5.7], "Ti": [1.938, 5.4], "Zn": [2.06, 5.5]}, "framework's_bonds": {"ideal": 48, "lost": 0, "new": 0}, "largest_shift_from_an_ideal_site_A": 0.12, "HSE06_gap_eV": 4.35}}, "run_times": ["a search with the learned potential PET-MAD, 3 runs (24 atoms): 96 to 127 s each on 16 vCPUs (AMD EPYC).", "a search with the learned potential PET-MAD, 3 runs (24 atoms): 147 to 222 s each on 32 vCPUs (AMD EPYC).", "PBEsol relaxation in VASP, 18 runs (24 atoms): 61 to 708 s each on 16 vCPUs (AMD EPYC, Intel Xeon).", "PBEsol forces on displaced atoms in VASP, 8 runs (24 atoms): 721 to 1,634 s each on 16 vCPUs (AMD EPYC, Intel Xeon).", "r²SCAN+rVV10 relaxation in VASP, 4 runs (24 atoms): 438 to 1,892 s each on 16 vCPUs (AMD EPYC, Intel Xeon).", "PBEsol permittivity and Born charges by perturbation theory in VASP, 3 runs (24 atoms): 683 to 1,148 s each on 16 vCPUs (AMD EPYC, Intel Xeon).", "r²SCAN+rVV10 forces on displaced atoms in VASP, 10 runs (24 atoms): 519 to 1,149 s each on 16 vCPUs (AMD EPYC, Intel Xeon).", "r²SCAN+rVV10 forces on a crystal that slides across the grid in VASP, 2 runs (24 atoms): 868 to 870 s each on 16 vCPUs (AMD EPYC).", "r²SCAN+rVV10 relaxation under constant forces in VASP, 2 runs (24 atoms): 1,096 to 1,983 s each on 16 vCPUs (AMD EPYC).", "r²SCAN+rVV10 levels on a fine mesh in VASP (24 atoms): 435 s on 16 vCPUs (AMD EPYC).", "PBEsol relaxation under constant forces in VASP (24 atoms): 452 s on 16 vCPUs (Intel Xeon).", "PBEsol levels on a fine mesh in VASP, 4 runs (24 atoms): 228 to 609 s each on 16 vCPUs (AMD EPYC, Intel Xeon).", "LDA relaxation in VASP, 3 runs (24 atoms): 98 to 1,012 s each on 16 vCPUs (AMD EPYC, Intel Xeon).", "LDA forces on displaced atoms in VASP, 4 runs (24 atoms): 140 to 985 s each on 16 vCPUs (AMD EPYC).", "LDA permittivity and Born charges by perturbation theory in VASP (24 atoms): 1,227 s on 16 vCPUs (AMD EPYC).", "LDA relaxation under constant forces in VASP (24 atoms): 374 s on 16 vCPUs (AMD EPYC).", "LDA levels on a fine mesh in VASP (24 atoms): 274 s on 16 vCPUs (AMD EPYC).", "HSE06 single point in VASP, 3 runs (24 atoms): 1,537 to 2,892 s each on 32 vCPUs (AMD EPYC, Intel Xeon).", "dielectric-dependent hybrid single point in VASP (24 atoms): 727 s on 32 vCPUs (AMD EPYC)."]}